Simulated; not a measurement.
{"formula": "Mo3OsBe8", "space_group": "P3m1", "property": "optical response and colour of a metal", "method": {"name": "r²SCAN", "program": "dft", "known_error": "In our tests on 21 metals, its reflectance near 633 nm missed the measured one by 4 percentage points in the median, but by 19 to 28 in copper, TiN and AuAl₂, and in an earlier test by 38 in VN."}, "notes": ["The spectrum is that of independent particles, without local fields or spin–orbit coupling. The free electrons' damping isn't calculated, but taken as 0.1 eV. The transitions between bands are smeared by 0.1 eV, and their lifetimes, which would smooth peaks and dips, are left out.", "A reflectance is a flat surface's at normal incidence, and the colour is that of its mirror reflection in daylight. They and ε are means over polarisations. The film is free-standing and has that mean ε, and the sunlight is AM1.5G. The sphere is far smaller than the wavelength, and a value for a range is a mean over photon energy. The dip is the lowest clear local minimum from 390 to 750 nm, and its place is only rough.", "The lowest plasmon is taken as the first energy at which ε₁ rises through zero with an ε₂ under 2, or under 5 if that zero is sharp. The strongest peak of energy loss can lie far higher. Over 8 eV ε₁ often grazes zero, so the plasmon can be many eV wide, and another zero could have counted. Its energy hasn't been tested against measurement."], "structure": {"cell": {"a": 4.402, "c": 7.215}, "sites": [["Mo", "1a", 0, 0, 0], ["Mo", "1a", 0, 0, 0.3739], ["Mo", "1b", "1/3", "2/3", 0.5015], ["Os", "1b", "1/3", "2/3", 0.8738], ["Be", "1c", "2/3", "1/3", 0.4417], ["Be", "1c", "2/3", "1/3", 0.9385], ["Be", "3d", 0.4974, 0.5026, 0.1856], ["Be", "3d", 0.836, 0.164, 0.6912]], "relaxed_in": "r²SCAN", "starting_structure": "a guess, made by putting other elements into another crystal's structure, and relaxing or resizing it with learned potentials"}, "values": {"unscreened_plasma_energy_of_free_electrons_eV": 4.13, "least_unscreened_plasma_energy_over_polarisations_eV": 3.91, "polarisation_of_plasmon_and_onset": "along c", "lowest_plasmon_eV": 8.38, "interband_onset_eV": null, "reflectance_percent": {"450 nm": 58, "550 nm": 55, "633 nm": 59, "650 nm": 59}, "permittivity_at_633_nm": {"ε1": 0.57, "ε2": 28}, "dip_in_reflectance": {"wavelength_nm": 490, "reflectance_percent": 55}, "interband_ε2": {"0.5 eV": 68, "0.75 eV": 56, "1 eV": 42, "1.25 eV": 39, "1.5 eV": 27, "2 eV": 27, "3 eV": 21, "5 eV": 10}, "colour_CIELAB": {"L*": 80, "a*": 3, "b*": -1, "C*": 3}, "sunlight_absorbed_by_an_opaque_piece_percent": 39, "daylight_through_a_10_nm_film_percent": 17, "width_of_hyperbolic_range_eV": 0.0, "absorption_of_a_small_sphere_in_water_um2_per_um3": {"400 to 700 nm": 10, "700 to 1350 nm": 4.2}, "mean_interband_ε2_from_800_to_2500_nm": 45}, "ground_state": {"method": "r²SCAN", "program": "dft", "energy_above_hull_meV_per_atom": 0, "magnetic_order": "none"}, "notes_on_the_results": {"notes": ["The free electrons' plasma energy is 4.13 eV (3.9 across c and 4.5 along c). The plasmon is given for light polarised along c, where the crystal conducts best. That polarisation's ε₁ first rises through zero at 0.98 eV, but with an ε₂ of 43 that is too damped to count as a plasmon. The lowest zero that is sharp, or has little loss, is the plasmon at 8.38 eV.", "For light polarised along c, the ε₂ of the transitions between bands is already over 1 at 0.3 eV, the lowest energy that is looked at, so no onset is given. A clear window, in which it stays under 1 just above the plasmon, is looked for only where the plasmon lies under 5 eV.", "At 633 nm, by axis, ε is 1.6 + 27i across c and −1.5 + 29i along c. Depending on the polarisation, it reflects 58% across c and 60% along c, a contrast of 2 points.", "The absorption of a small sphere of it in water has no strong, clear peak between 0.5 and 5 eV, but rises to 50 μm² per μm³ by 5 eV. The sphere's plasmon needs ε₁ near −3.5 and a small ε₂.", "From 1.84 eV to 2.52 eV, ε₁ is negative for one polarisation and positive for another, and that is the widest of several such stretches. But to count as hyperbolic it has to be larger in size than ε₂ in both, and no such range is 0.05 eV wide. Within that stretch it comes nearest at 2.40 eV, where ε is 3.0 + 24i across c and −1.4 + 23i along c."]}, "run_times": {"this_property": ["r²SCAN single point with independent-particle optics (12 atoms, 600 k-points, 100 bands, k·p interpolation between the k-points): 39 s on 4 vCPUs (AMD EPYC)."]}}